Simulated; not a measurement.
{"subject": "A step of wet etching: the Si–O bond of Si(OH)₃–OB(OH)₂, attacked in water by F⁻, with 3 further water molecules", "context": "The cluster is a free molecule that stands for one site of borosilicate glass, with no lattice to hold it. The etchant is met in ammonium fluoride and buffered HF. Clusters and etchants are crossed systematically, so this needn't be a workable etch, and one step's rate isn't a film's etch rate.", "cluster_smiles": "OB(O)[O:2][Si:1](O)(O)O", "etchant_smiles": "[F-:3]", "numbered_atoms": "1 is the centre, 2 leaves it, and 3 or an atom like it attacks. Protons on N, O, S and halogens are free to move, so the names are of the starting forms.", "total_charge": -1, "method": {"search": "A learned potential (OrbMol-v2), with a correction for the solvent that we fitted to DFT, searched at random for the complexes, intermediates and saddles, with protons passing directly or by way of the other molecules. It kept only paths on which the named etchant breaks the named bond, though a water may bind the centre too, and which leave the cluster's other bonds whole. So an attack by another of the molecules, on another bond or on a capping group may be faster. Most of that search ran on a quicker network that we taught to copy the potential, which then refined the lowest. All structures are closed shells, so no path by way of radicals, or of the solid's own electrons and holes, was searched.", "structures_and_vibrations": "B3LYP-D4 in PySCF, in a C-PCM continuum of water with SMD's radii (but at least 2 Å for metals), then converged the lowest candidates, followed each saddle downhill to both its ends by relaxations in short steps, and gave the vibrations, by differences of its forces. Its basis is def2-SVP on H to F, and def2-TZVP on heavier atoms without the main groups' f functions, with diffuse functions on N, chalcogens and halogens. Every structure, vibration and energy here is from DFT or beyond. ", "energies": "Final energies are single points by PySCF, in the def2-TZVPD basis with density fitting, in SMD's continuum of water at 25 °C, with SMD18's radii for Br and I and at least 2 Å for each metal. Elements past Kr have def2's scalar-relativistic core potentials, and there is no other relativity, no spin–orbit coupling and no counterpoise correction. The second continuum is C-PCM, with 1.2 times the van der Waals radii (1.32 Å for H, and at least 2.4 Å for metals) and no surface tensions. The values in a vacuum are on the same structures. There most ions with two or more negative charges don't bind their last electrons, which only the basis holds in. CCSD(T) is a composite estimate of its basis limit in a vacuum, with ωB97M-V's solvation energy added: Hartree–Fock in quadruple zeta, MP2's correlation extrapolated from triple and quadruple zeta (both by PySCF), and Psi4's DLPNO-CCSD(T) less its local MP2 in triple zeta, with its normal cut-offs, but for a tight one on pairs and looser ones on triples. The bases are jun-cc-pV(n+d)Z for H, B to F and Al to Cl, cc-pwCVnZ for the d block, and aug-cc-pwCVnZ less its highest diffuse shell for the heavier p block, with core potentials from Cu on. The d block's outer cores and the heavier p block's d shells are correlated, and other cores are frozen. On 14 small reactions of ours, the local approximation was 0.014 eV (0.6% of their mean size) from canonical CCSD(T) on average, and at most 0.04 eV (3%), and bound every complex a little too weakly.", "charges_and_bond_orders": "Charges, Wiberg's bond orders (both in intrinsic atomic orbitals) and frontier levels are ωB97M-V's in SMD. Atoms are numbered by their lines in that point's own structure, and angles are in degrees.", "free_energies": "A free energy adds to each method's energy the zero-point and thermal terms of a rigid rotor and harmonic oscillator, with Grimme's free-rotor entropy for soft modes, at 1 mol/L. Each state is the lowest arrangement that was found for it, with no symmetry number or entropy of conformers, so values are for one bond. Changes of conformer and of hydrogen bonds, the moves of protons away from an intermediate's centre or within the reactants' and products' complexes, and a metal's uptake of water are all taken to be fast.", "barriers_and_rates": "The barrier is the largest rise in free energy along the path, from the separate reactants, their complex, or any intermediate that is reached before that rise's top. B3LYP-D4, with estimated thermal terms, judges which minima off the path are so reached. But where such a minimum seemed deep enough to raise the barrier, and its way in lay within about 30 kJ/mol of that top, ωB97M-V at 25 °C settles it for all methods. Every method's barrier is along the path that is lowest by ωB97M-V, which needn't be its own lowest. Rates are Eyring's, with no tunnelling or recrossing. The continuum is that of pure water at 25 °C at every temperature, which is a rough stand-in for a hot or concentrated bath, and its own entropy is counted in the energy. Bringing molecules together costs a gas's entropy here, so a barrier from the separate reactants probably grows too fast with temperature, by roughly 15 kJ/mol in 100 K, and these rates give no reliable activation energy."}, "known_errors": "These calculations missed their check against measurements, in every method. On 31 measured rates of molecules in water, ωB97M-V's barriers are 13 kJ/mol (17%) off on average, which is over a hundredfold in rate. It orders 49 of 53 clearly different pairs of molecules' rates rightly, but its differences are about as far off as the measured ones are large. Against 19 etch rates of Si, Ge and their compounds, each taken as one site's barrier, it's 27 kJ/mol (30%) off, and orders only 16 of 21 clear pairs rightly, so it doesn't predict selectivities. Its 22 activation energies are 30 kJ/mol (51%) too low on average. No molecule tested an oxidation, fluoride's attack on Si, or any bond of Si or Ge but Si–O, and nothing tested HfO₂, ZrO₂, a low-k film or any III–V compound but AlN. For Si–O bonds, ωB97M-V's barriers are 13 kJ/mol (19%) too high on average for four methylsiloxanes with H₃O⁺ and OH⁻, but 30 (30%) too low against six etch rates of silica. In our own tests, three new searches in place of the one, with an earlier and less thorough way of following them up, moved 102 barriers by 4 kJ/mol (6%) on average, 13 of them by over 10, and by at most 26. Converging and vibrating the structures again in a triple-zeta basis on every atom moved 21 smaller cases' barriers by 1.2 kJ/mol (1.4%) on average, and by at most 4. The forces leave out the grid's response. Adding it, on a finer grid, moved 34 structures' free energies by 0.3 kJ/mol on average (0.4% of a typical barrier), and by at most 3.", "separate_reactants": {"about": "The zero of every level is the cluster alone at 1 mol/L, and the etchant together with its waters at 1 mol/L, each in the continuum.", "cluster": {"centre": "Si5", "centre's_charge": 1.98, "centre's_neighbours": [{"atoms": "Si5–O4", "group": "O(B), which leaves", "length_ang": 1.634, "bond_order": 0.67, "charge": -0.89, "hydrogen_bonds_accepted": 0}, {"atoms": "Si5–O6", "group": "OH", "length_ang": 1.635, "bond_order": 0.75, "charge": -0.91, "hydrogen_bonds_accepted": 0, "angle_from_the_leaving_atom": 105}, {"atoms": "Si5–O7", "group": "OH", "length_ang": 1.631, "bond_order": 0.76, "charge": -0.91, "hydrogen_bonds_accepted": 0, "angle_from_the_leaving_atom": 113}, {"atoms": "Si5–O8", "group": "OH", "length_ang": 1.629, "bond_order": 0.76, "charge": -0.91, "hydrogen_bonds_accepted": 0, "angle_from_the_leaving_atom": 109}], "highest_filled_eV": -11.565, "lowest_empty_eV": 0.49}, "etchant_with_its_waters": {"molecules": "F⁻ + 3 H₂O", "highest_filled_eV": -11.043, "imaginary_modes_counted_as_real_per_cm": ["44i"]}}, "mechanism": "associative: the centre takes a new group, and the bond breaks afterwards", "lowest_path_found": [{"point": "the reactants' complex", "molecules": "BSiH₅O₆ + F⁻ + 3 H₂O", "free_energy_at_25_C_kJ_per_mol": {"ωB97M-V": 8.8, "PBE0-D3(BJ)": 2.1, "r²SCAN-D4": -2.4, "LC-ωPBE-D3(BJ)": 13.3, "CCSD(T)": 12.0, "ωB97M-V in C-PCM": -1.5}, "energy_without_thermal_terms_by_ωB97M-V_kJ_per_mol": -70.7, "centre": "Si5", "centre's_charge": 1.94, "centre's_neighbours": [{"atoms": "Si5–O4", "group": "O(B), which leaves", "length_ang": 1.635, "bond_order": 0.67, "charge": -0.88, "hydrogen_bonds_accepted": 0}, {"atoms": "Si5–O6", "group": "OH", "length_ang": 1.634, "bond_order": 0.76, "charge": -0.95, "hydrogen_bonds_accepted": 0, "angle_from_the_leaving_atom": 109}, {"atoms": "Si5–O7", "group": "OH", "length_ang": 1.63, "bond_order": 0.77, "charge": -0.94, "hydrogen_bonds_accepted": 0, "angle_from_the_leaving_atom": 112}, {"atoms": "Si5–O8", "group": "OH", "length_ang": 1.629, "bond_order": 0.77, "charge": -0.95, "hydrogen_bonds_accepted": 0, "angle_from_the_leaving_atom": 108}]}, {"point": "saddle 1", "what": "Between the two ends of its descents, Si5–F9 forms.", "unstable_mode_per_cm": "177i", "that_mode_mostly_changes": ["Si5–F9"], "free_energy_at_25_C_kJ_per_mol": {"ωB97M-V": 34.0, "PBE0-D3(BJ)": 36.3, "r²SCAN-D4": 28.1, "LC-ωPBE-D3(BJ)": 43.2, "CCSD(T)": 37.7, "ωB97M-V in C-PCM": 25.5}, "energy_without_thermal_terms_by_ωB97M-V_kJ_per_mol": -44.9, "centre": "Si5", "centre's_charge": 1.92, "centre's_neighbours": [{"atoms": "Si5–O4", "group": "O(B), which leaves", "length_ang": 1.645, "bond_order": 0.67, "charge": -0.88, "hydrogen_bonds_accepted": 0}, {"atoms": "Si5–O6", "group": "OH", "length_ang": 1.649, "bond_order": 0.75, "charge": -0.92, "hydrogen_bonds_accepted": 0, "angle_from_the_leaving_atom": 118}, {"atoms": "Si5–O7", "group": "OH", "length_ang": 1.658, "bond_order": 0.73, "charge": -0.92, "hydrogen_bonds_accepted": 0, "angle_from_the_leaving_atom": 118}, {"atoms": "Si5–O8", "group": "OH", "length_ang": 1.698, "bond_order": 0.62, "charge": -0.9, "hydrogen_bonds_accepted": 1, "angle_from_the_leaving_atom": 95}, {"atoms": "Si5–F9", "group": "F", "length_ang": 2.142, "bond_order": 0.24, "charge": -0.65, "hydrogen_bonds_accepted": 2, "angle_from_the_leaving_atom": 86}]}, {"point": "intermediate 1", "what": "an adduct", "molecules": "BSiH₅O₆F⁻ + 3 H₂O", "free_energy_at_25_C_kJ_per_mol": {"ωB97M-V": 8.9, "PBE0-D3(BJ)": 13.3, "r²SCAN-D4": 5.9, "LC-ωPBE-D3(BJ)": 18.4, "CCSD(T)": 8.7, "ωB97M-V in C-PCM": -1.1}, "energy_without_thermal_terms_by_ωB97M-V_kJ_per_mol": -76.9, "centre": "Si5", "centre's_charge": 1.92, "centre's_neighbours": [{"atoms": "Si5–O4", "group": "O(B), which leaves", "length_ang": 1.726, "bond_order": 0.54, "charge": -0.9, "hydrogen_bonds_accepted": 0}, {"atoms": "Si5–O6", "group": "OH", "length_ang": 1.688, "bond_order": 0.67, "charge": -0.89, "hydrogen_bonds_accepted": 1, "angle_from_the_leaving_atom": 91}, {"atoms": "Si5–O7", "group": "OH", "length_ang": 1.689, "bond_order": 0.67, "charge": -0.9, "hydrogen_bonds_accepted": 1, "angle_from_the_leaving_atom": 92}, {"atoms": "Si5–O8", "group": "OH", "length_ang": 1.689, "bond_order": 0.67, "charge": -0.88, "hydrogen_bonds_accepted": 1, "angle_from_the_leaving_atom": 89}, {"atoms": "Si5–F9", "group": "F", "length_ang": 1.757, "bond_order": 0.47, "charge": -0.67, "hydrogen_bonds_accepted": 0, "angle_from_the_leaving_atom": 178}]}, {"point": "saddle 2", "what": "Between the two ends of its descents, Si5–O4 breaks.", "unstable_mode_per_cm": "115i", "that_mode_mostly_changes": ["O4–Si5"], "free_energy_at_25_C_kJ_per_mol": {"ωB97M-V": 45.3, "PBE0-D3(BJ)": 47.4, "r²SCAN-D4": 36.5, "LC-ωPBE-D3(BJ)": 56.5, "CCSD(T)": 46.4, "ωB97M-V in C-PCM": 39.7}, "energy_without_thermal_terms_by_ωB97M-V_kJ_per_mol": -36.4, "centre": "Si5", "centre's_charge": 1.94, "centre's_neighbours": [{"atoms": "Si5–O4", "group": "O(B), which leaves", "length_ang": 2.334, "bond_order": 0.2, "charge": -0.87, "hydrogen_bonds_accepted": 2}, {"atoms": "Si5–O6", "group": "OH", "length_ang": 1.64, "bond_order": 0.75, "charge": -0.93, "hydrogen_bonds_accepted": 0, "angle_from_the_leaving_atom": 87}, {"atoms": "Si5–O7", "group": "OH", "length_ang": 1.652, "bond_order": 0.73, "charge": -0.92, "hydrogen_bonds_accepted": 0, "angle_from_the_leaving_atom": 81}, {"atoms": "Si5–O8", "group": "OH", "length_ang": 1.64, "bond_order": 0.76, "charge": -0.93, "hydrogen_bonds_accepted": 0, "angle_from_the_leaving_atom": 84}, {"atoms": "Si5–F9", "group": "F", "length_ang": 1.651, "bond_order": 0.55, "charge": -0.63, "hydrogen_bonds_accepted": 0, "angle_from_the_leaving_atom": 176}]}, {"point": "the products' complex", "molecules": "SiH₂O₃F⁻ + BH₃O₃ + 3 H₂O", "free_energy_at_25_C_kJ_per_mol": {"ωB97M-V": 16.7, "PBE0-D3(BJ)": 8.0, "r²SCAN-D4": 2.9, "LC-ωPBE-D3(BJ)": 24.4, "CCSD(T)": 14.4, "ωB97M-V in C-PCM": 9.5}, "energy_without_thermal_terms_by_ωB97M-V_kJ_per_mol": -60.4, "centre": "Si5", "centre's_charge": 1.93, "centre's_neighbours": [{"atoms": "Si5–O4", "group": "OH(B), which leaves", "length_ang": 3.653, "bond_order": 0, "charge": -0.77, "hydrogen_bonds_accepted": 1}, {"atoms": "Si5–O6", "group": "O", "length_ang": 1.583, "bond_order": 0.95, "charge": -1.08, "hydrogen_bonds_accepted": 2}, {"atoms": "Si5–O7", "group": "OH", "length_ang": 1.64, "bond_order": 0.74, "charge": -0.96, "hydrogen_bonds_accepted": 0}, {"atoms": "Si5–O8", "group": "OH", "length_ang": 1.643, "bond_order": 0.74, "charge": -0.96, "hydrogen_bonds_accepted": 0}, {"atoms": "Si5–F9", "group": "F", "length_ang": 1.636, "bond_order": 0.57, "charge": -0.61, "hydrogen_bonds_accepted": 0}]}], "barrier": {"at_25_C_kJ_per_mol": {"ωB97M-V": 45.3, "PBE0-D3(BJ)": 47.4, "r²SCAN-D4": 39.0, "LC-ωPBE-D3(BJ)": 56.5, "CCSD(T)": 46.4, "ωB97M-V in C-PCM": 41.2}, "range_over_the_methods_kJ_per_mol": 17.5, "that_range_as_percent_of_ωB97M-V's_barrier": 39, "by_ωB97M-V_it_runs": "from the separate reactants to saddle 2", "its_parts_by_ωB97M-V_kJ_per_mol": {"energy_in_a_vacuum": -108.6, "the_continuum": 72.2, "zero_point_energy": 18.0, "thermal_enthalpy": -6.8, "minus_T_times_entropy": 70.6}, "the_same_rise_by_the_structures'_B3LYP-D4_kJ_per_mol": 57.3}, "rates": [{"celsius": 25, "barrier_by_ωB97M-V_kJ_per_mol": 45.3, "log10_of_the_rate_per_second_with_1_mol_per_L_of_etchant": {"ωB97M-V": 4.9, "PBE0-D3(BJ)": 4.5, "r²SCAN-D4": 6.0, "LC-ωPBE-D3(BJ)": 2.9, "CCSD(T)": 4.7, "ωB97M-V in C-PCM": 5.6}, "log10_of_the_dilute_rate_constant_from_the_separate_reactants_by_ωB97M-V_L_per_mol_s": 4.9}, {"celsius": 80, "barrier_by_ωB97M-V_kJ_per_mol": 57.7, "log10_of_the_rate_per_second_with_1_mol_per_L_of_etchant": {"ωB97M-V": 4.3, "PBE0-D3(BJ)": 4.0, "r²SCAN-D4": 5.6, "LC-ωPBE-D3(BJ)": 2.7, "CCSD(T)": 4.2, "ωB97M-V in C-PCM": 5.2}}], "net_reaction": {"about": "That bond's reaction with the neutral reagent, between separate molecules in the continuum with no explicit water, each at 1 mol/L but for water, which is pure. Against eight measured equilibria, ωB97M-V's net reactions are 28 kJ/mol (109%) too favourable for the four in which HF replaces a borate's OH, and 6 (47%) off on average for the rest. Against the NBS tables (Wagman et al., J. Phys. Chem. Ref. Data 11, Suppl. 2, 1982), ωB97M-V in SMD hydrates a lone HF 14 kJ/mol (43%) too weakly, and a water 4 kJ/mol (16%) too strongly, which by itself makes the side with HF too high.", "smiles": "F + OB(O)O[Si](O)(O)O >> OB(O)O + O[Si](O)(O)F", "free_energy_at_25_C_kJ_per_mol": {"ωB97M-V": -44.6, "PBE0-D3(BJ)": -44.4, "r²SCAN-D4": -47.5, "LC-ωPBE-D3(BJ)": -43.7, "CCSD(T)": -44.7, "ωB97M-V in C-PCM": -41.3}, "energy_without_thermal_terms_by_ωB97M-V_kJ_per_mol": -35.8}, "starts_in_the_search": 8386, "series": ["Si(OH)₃ bound to a glass's dopant through O, in which what changes is the group that leaves", "Si(OH)₃–OB(OH)₂ with each etchant"], "structures_ang": {"the separate cluster": ["O 2.422 1.452 0.560", "B 1.533 0.458 0.258", "O 1.956 -0.838 0.142", "O 0.203 0.745 0.060", "Si -1.135 -0.137 -0.262", "O -1.400 -1.011 1.094", "O -0.992 -1.056 -1.603", "O -2.360 0.864 -0.652", "H 2.009 2.328 0.617", "H 2.907 -0.954 0.293", "H -2.158 -1.614 1.121", "H -0.351 -1.783 -1.606", "H -2.633 1.546 -0.021"], "the reactants' complex": ["O 0.244 -2.494 -1.238", "B 0.508 -1.138 -1.177", "O 0.563 -0.395 -2.310", "O 0.740 -0.596 0.062", "Si 0.038 -0.155 1.471", "O -1.468 0.396 1.156", "O -0.074 -1.404 2.511", "O 0.999 0.951 2.182", "F 0.746 2.092 -1.826", "O -1.629 2.221 -0.807", "O -0.760 -3.634 1.118", "O 1.923 2.719 0.391", "H 0.085 -2.819 -2.137", "H 0.680 0.591 -2.127", "H -1.566 1.074 0.430", "H -0.370 -2.260 2.107", "H 1.354 1.657 1.574", "H -0.731 2.198 -1.248", "H -2.258 1.952 -1.492", "H -1.719 -3.747 1.034", "H -0.459 -3.343 0.229", "H 1.481 2.497 -0.480", "H 1.670 3.635 0.578"], "saddle 1": ["O -2.296 -1.477 0.377", "B -1.110 -1.129 0.970", "O -0.873 -1.588 2.236", "O -0.173 -0.345 0.335", "Si 0.173 0.454 -1.061", "O -0.461 1.963 -1.263", "O 0.648 -0.435 -2.378", "O 1.723 0.934 -0.563", "F -1.742 -0.208 -1.755", "O -3.136 1.906 -2.354", "O 3.209 -0.431 1.220", "O 1.514 -0.883 3.299", "H -2.306 -1.069 -0.527", "H 0.008 -1.318 2.602", "H -1.372 2.041 -1.609", "H -0.110 -0.807 -2.854", "H 2.231 1.446 -1.208", "H -3.814 2.067 -1.681", "H -2.804 0.992 -2.173", "H 3.953 0.143 1.459", "H 2.688 0.086 0.551", "H 2.165 -0.725 2.566", "H 1.886 -1.617 3.812"], "intermediate 1": ["O -0.541 -2.182 -2.141", "B 0.257 -1.526 -1.220", "O 1.454 -2.133 -0.907", "O -0.087 -0.342 -0.658", "Si -1.547 0.556 -0.454", "O -1.886 -0.270 0.979", "O -2.177 -0.025 -1.910", "O -0.639 1.979 -0.399", "F -3.003 1.513 -0.231", "O 1.949 2.015 0.441", "O 0.201 -1.168 2.601", "O 2.534 -0.565 1.087", "H -1.327 -1.622 -2.309", "H 1.935 -1.619 -0.217", "H -2.686 0.039 1.428", "H -3.078 0.271 -2.101", "H -1.167 2.773 -0.231", "H 1.013 2.009 0.111", "H 2.474 2.351 -0.300", "H -0.521 -0.848 2.016", "H 1.025 -0.977 2.108", "H 2.391 0.388 0.844", "H 3.425 -0.616 1.463"], "saddle 2": ["O 1.392 -2.280 -0.658", "B 1.305 -0.930 -0.284", "O 2.506 -0.300 -0.014", "O 0.091 -0.363 -0.201", "Si -1.976 -1.301 -0.746", "O -1.258 -2.760 -0.528", "O -1.683 -0.482 -2.150", "O -2.511 -0.479 0.568", "F -3.458 -1.869 -1.200", "O -0.049 2.263 -0.685", "O -0.486 0.508 2.249", "O 2.290 2.366 0.703", "H 2.287 -2.649 -0.631", "H 2.410 0.642 0.266", "H -0.276 -2.764 -0.514", "H -0.824 -0.035 -2.148", "H -1.862 -0.087 1.190", "H -0.031 1.278 -0.517", "H -0.859 2.577 -0.257", "H -0.454 1.477 2.257", "H -0.076 0.247 1.382", "H 2.112 2.449 1.652", "H 1.411 2.491 0.265"], "the products' complex": ["O -0.357 3.228 -2.198", "B 0.165 2.225 -1.401", "O 1.295 1.622 -1.882", "O -0.461 1.918 -0.224", "Si -0.710 -1.277 1.530", "O 0.277 -0.082 1.204", "O -0.106 -2.786 1.317", "O -2.157 -1.221 0.753", "F -1.087 -1.281 3.122", "O 1.787 -3.015 -0.638", "O -3.098 1.255 0.079", "O 2.327 -0.352 -0.323", "H -1.160 3.617 -1.821", "H 1.684 0.916 -1.308", "H -0.120 1.123 0.320", "H 0.569 -2.914 0.603", "H -2.539 -0.332 0.548", "H 2.528 -3.574 -0.359", "H 2.127 -2.087 -0.584", "H -2.202 1.645 -0.064", "H -3.473 1.748 0.824", "H 3.139 -0.105 0.145", "H 1.572 -0.270 0.356"]}, "run_times": ["search by a learned potential (OrbMol-v2) plus a model of solvation, 3 runs (10 to 23 atoms): 170 to 1,064 s each on 16 vCPUs (AMD EPYC, Intel Xeon).", "convergence of saddles, with the descents to their ends, by B3LYP-D4 in C-PCM water, in PySCF, 2 runs (23 atoms): 425 to 665 s each on 8 vCPUs (AMD EPYC, Intel Xeon).", "relaxation of the lowest candidates by B3LYP-D4 in C-PCM water, in PySCF, 3 runs (23 atoms): 275 to 300 s each on 8 vCPUs (AMD EPYC).", "vibrations by B3LYP-D4 in C-PCM water, in PySCF, 6 runs (13 to 23 atoms): 165 to 605 s each on 16 vCPUs (AMD EPYC).", "relaxation of the lowest candidates by B3LYP-D4 in C-PCM water, in PySCF, 5 runs (2 to 13 atoms): 12 to 233 s each on 4 vCPUs (AMD EPYC, Intel Xeon).", "vibrations by B3LYP-D4 in C-PCM water, in PySCF, 4 runs (2 to 10 atoms): 7 to 75 s each on 4 vCPUs (AMD EPYC, Intel Xeon).", "search by a learned potential (OrbMol-v2) plus a model of solvation, 3 runs (2 to 8 atoms): 11 to 184 s each on 4 vCPUs (AMD EPYC).", "def2-TZVPD single points in PySCF, in four functionals in SMD water, and in ωB97M-V also in C-PCM and a vacuum, 10 runs (2 to 23 atoms): 11 to 1,008 s each on 4 vCPUs (AMD EPYC, Intel Xeon)."]}